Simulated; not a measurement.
{"formula": "Cs2ThSe3", "space_group": "C2/m", "property": "relaxed structure and formation energy", "method": {"name": "r²SCAN+rVV10", "program": "our DFT code"}, "notes": ["A learned potential took the relaxation's first steps, and DFT finished it. No distortion of lower symmetry was looked for, except any that an order of spins or orbitals brings, so the crystal may be unstable against one.", "The values with spin–orbit coupling rest on a further run, with no atom moved. All the others leave it out. In our tests on ThN and ThTe, the coupling raised the formation energy by 0.01 eV per atom in our DFT code, but by 0.06 and 0.03 in VASP.", "The hull is built from a list of measured and predicted phases of these elements, in the same method. Most of those were relaxed by a learned potential and then loosely by DFT, which in a few left the potential's cell as it was.", "In our tests the cohesive energies of Th to Cm missed by up to 1 eV per atom.", "A label such as Cs1 counts that element's sites, in the structure's order.", "The formation energy is relative to bcc Cs, fcc Th and trigonal Se.", "Our list of phases has no other structure of this formula, so none was compared.", "Thorium has no stable isotope, so this crystal is radioactive.", "The gap in r²SCAN+rVV10 is typically 20 to 30% too narrow, by our tests."], "structure": {"cell": {"a": 7.92, "b": 13.638, "c": 8.729, "beta": 107.68}, "sites": [["Cs", "2a", 0, 0, 0], ["Cs", "2d", 0, 0.5, 0.5], ["Cs", "4g", 0, 0.3524, 0], ["Th", "4h", 0, 0.1682, 0.5], ["Se", "4i", 0.1788, 0, 0.6923], ["Se", "8j", 0.2365, 0.1947, 0.299]], "relaxed_in": "r²SCAN+rVV10", "before_relaxation": {"source": "a calculated one from the Alexandria database", "space_group": "C2/m", "cell": {"a": 8.014, "b": 13.835, "c": 8.862, "beta": 107.99}, "sites": [["Cs", "2a", 0, 0, 0], ["Cs", "2d", 0, 0.5, 0.5], ["Cs", "4g", 0, 0.3486, 0], ["Th", "4h", 0, 0.1678, 0.5], ["Se", "4i", 0.1764, 0, 0.6913], ["Se", "8j", 0.2361, 0.1957, 0.3035]]}}, "values": {"formation_energy_eV_per_atom": -1.822, "energy_above_hull_meV_per_atom": 0, "cohesive_energy_eV_per_atom": 4.49, "band_gap_eV": 2.76, "gap_is_direct": false, "least_direct_gap_eV": 2.94, "density_g_per_cm3": 5.43, "volume_Å3_per_atom": 37.43, "magnetic_order": "none", "formation_energy_with_spin_orbit_eV_per_atom": -1.822, "band_gap_with_spin_orbit_eV": 2.74, "least_direct_gap_with_spin_orbit_eV": 2.9, "dimensions_of_bonding": 3, "is_polar": false, "nearest_neighbours_Å": {"Th–Se": 2.94, "Cs–Se": 3.4}, "neighbours": {"Cs1": "6 Se (2 at 3.40 and 4 at 3.80 Å)", "Cs2": "6 Se (2 at 3.45 and 4 at 3.50 Å) [CsSe₆ octahedron, angles 80 to 100°]", "Cs3": "6 Se (2 at 3.46, 2 at 3.69 and 2 at 3.86 Å)", "Th": "6 Se (2 at 2.94 and 4 at 2.95 Å) [ThSe₆ octahedron, angles 77 to 101°]", "Se1": "2 Th at 2.94 Å (103° apart) and 4 Cs (1 at 3.40, 1 at 3.45 and 2 at 3.69 Å)", "Se2": "2 Th at 2.95 Å (101° apart) and 4 Cs at 3.46 to 3.86 Å"}, "lowest_mixture_of_other_formulas": [{"formula": "Cs2Th2Se5", "space_group": "Cmce", "share_of_atoms": 0.75, "formation_energy_eV_per_atom": -1.918, "structure_is_from": "Alexandria"}, {"formula": "Cs2Se", "space_group": "Pnma", "share_of_atoms": 0.25, "formation_energy_eV_per_atom": -1.319, "structure_is_from": "the Materials Project"}], "energy_above_that_mixture_meV_per_atom": -53}, "notes_on_the_results": {"notes": ["Through its 6 Se, Th shares edges with 3 Th. That count leaves out Cs.", "The relaxed crystal is itself among the listed phases, one from Alexandria.", "No moments survive from a start with parallel spins.", "The band gap is indirect, from Γ to the zone-boundary point k = (0, 1, 0). The least direct gap lies at the zone-boundary point k = (0.5, 0.5, −0.5). Here k is in the reciprocal axes of the conventional cell."], "on_the_method": {"known_error": "On compounds with a large volume per atom in our tests, it missed measured formation enthalpies by 0.06 eV per atom and volumes by 1.7% on average. Its competing phases and elements may have used any of our builds. Put on one zero, their energies agreed within 0.13 meV per atom in nine of ten, but about one magnetic run in fifty ended in another state."}}, "run_times": {"relaxation_and_ground_state": ["The learned potential PET-MAD, first guess at the structure, which DFT may not use (12 atoms): 12 s on 4 vCPUs (AMD EPYC).", "Our DFT code, r²SCAN+rVV10 single point, 2 runs (12 atoms): 21 s (16 k-points) and 43 s (3×3×3 k-mesh, spin-polarised) on 4 vCPUs (Intel Xeon).", "Our DFT code, r²SCAN+rVV10 relaxation, 2 runs (12 atoms): 7 s (100 k-points, 2 steps) and 8 s (3×3×3 k-mesh, 6 steps) on 16 vCPUs (AMD EPYC).", "Our DFT code, r²SCAN+rVV10 single point with band energies, 2 runs (12 atoms, 3×3×3 k-mesh): 7 s (bands at 43 k-points) and 18 s (bands at 76 k-points) on 16 vCPUs.", "Our DFT code, r²SCAN+rVV10 single point with band energies (12 atoms, 3×3×3 k-mesh, bands at 15 k-points): 31 s on 4 vCPUs (Intel Xeon).", "Our DFT code, r²SCAN+rVV10+SOC single point with band energies (12 atoms, 16 k-points, bands at 10 k-points): 30 s on 16 vCPUs (Intel Xeon).", "Together these used 26 vCPU-minutes."]}}